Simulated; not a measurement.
{"formula": "SrEuCu2S2F2", "space_group": "P4mm", "property": "magnetic ground state among collinear orders", "method": {"name": "r²SCAN", "program": "dft", "known_error": "On compounds whose moments are Eu's in our tests, it told rightly whether a magnet has a net moment or is an antiferromagnet in 40 of 65, gave a net moment to 25 of the 51 antiferromagnets, and gave moments to all 6 that have no magnetic order. Its competing phases and elements may have used any of our builds. Put on one zero, their energies agreed within 0.13 meV per atom in nine of ten, but about one magnetic run in fifty ended in another state."}, "notes": ["The moments are spins alone, and a site's is that within a sphere whose radius is about 0.4 of its atom's shortest bond.", "r²SCAN can make the volume of a compound of divalent Eu 5% too small.", "r²SCAN puts europium's filled 4f states too high, so the real gap may be much wider than r²SCAN's."], "caution": "Some of these results are doubtful; see the notes after them.", "values": {"magnetic_order": "ferromagnetic", "kind_of_order_is_decided_in_this_method": false, "net_moment_μB_per_formula_unit": 7.0, "magnetisation_T": 0.62, "site_moments_μB": {"Eu": 6.72}, "list_of_orders": [{"order": "parallel spins", "energy_meV_per_magnetic_atom": 0}, {"order": "spins opposed in none of the Eu–Eu pairs at 3.92 Å and all at 8.63 Å", "energy_meV_per_magnetic_atom": 0.1}, {"order": "spins opposed in all of the Eu–Eu pairs at 3.92 Å and all at 8.63 Å", "energy_meV_per_magnetic_atom": 1.3}, {"order": "spins opposed in all of the Eu–Eu pairs at 3.92 Å and none at 8.63 Å", "energy_meV_per_magnetic_atom": 1.3}]}, "structure": {"cell": {"a": 3.916, "c": 8.632}, "sites": [["Sr", "1a", 0, 0, 0], ["Eu", "1b", 0.5, 0.5, 0.3441], ["Cu", "2c", 0.5, 0, 0.6655], ["S", "1a", 0, 0, 0.5039], ["S", "1b", 0.5, 0.5, 0.8285], ["F", "2c", 0.5, 0, 0.1704]], "relaxed_in": "r²SCAN", "starting_structure": "a calculated one from the Open Quantum Materials Database"}, "ground_state": {"method": "r²SCAN", "program": "dft", "energy_above_hull_meV_per_atom": 38}, "notes_on_the_results": {"notes": ["By their coarse meshes of k-points, the list's energies can be several meV off.", "The magnetic order is undecided, since the lowest states are too close to rank with confidence. One of them has opposed spins and no net moment, and the values are for another.", "This is the lowest state found from six collinear starts. The list's distances and energies, per Eu, are from rougher runs with fewer k-points, on the structure relaxed from parallel spins. With the full k-points, and relaxed only where that promised a gain, the best other state lies 0.1 meV per Eu higher. The gap depends on the order: in r²SCAN and on the same k-points, another state, with opposed spins and no net moment, has a gap that is 0.08 eV wider. In the rougher runs, an opposed order at +1.3 meV per Eu has a gap in r²SCAN that is 0.13 eV wider than parallel spins'. The list leaves out further states, from +2.0 up."]}}